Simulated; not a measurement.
{"formula": "La2AuGa4Al3", "space_group": "P-4m2", "property": "Bader charges", "method": {"name": "r²SCAN, with Bader's analysis of the density", "program": "our DFT code", "known_error": "In our tests on over 100 crystals, our DFT code's and VASP's mean charges of an element differed by 0.01 e in the median, and by about 0.3 e at most, in perchlorates, where our DFT code's match a calculation with all the electrons."}, "notes": ["Sites are numbered by element in the order of the structure's list, and are given only where an element's atoms differ by 0.05 e or more.", "A Bader charge is not an oxidation state: in a salt it's usually smaller, and in an alloy it also counts how the atoms share the space.", "Our own script averages the atoms' charges, and gives any maximum of the density on a bond between two like atoms of a non-metal or metalloid to those atoms.", "Electrons between the atoms, as in an electride, count as an atom's unless the density has a maximum there.", "The values leave out spin–orbit coupling."], "structure": {"cell": {"a": 4.378, "c": 10.68}, "sites": [["La", "2g", 0, 0.5, 0.2512], ["Au", "1a", 0, 0, 0], ["Ga", "1c", 0.5, 0.5, 0.5], ["Ga", "1d", 0, 0, 0.5], ["Ga", "2g", 0, 0.5, 0.8641], ["Al", "1b", 0.5, 0.5, 0], ["Al", "2g", 0, 0.5, 0.6305]], "relaxed_in": "r²SCAN", "starting_structure": "a calculated one from the Alexandria database"}, "values": {"mean_charges_e": {"La": 1.45, "Au": -1.21, "Ga": -1.21, "Al": 1.05}, "charges_of_unlike_sites_e": {"Ga1": -1.3, "Ga2": -1.28, "Ga3": -1.12}, "mean_basin_volumes_Å3": {"La": 23.1, "Au": 25.6, "Ga": 23.9, "Al": 12.4}}, "ground_state": {"method": "r²SCAN", "program": "our DFT code", "energy_above_hull_meV_per_atom": 73, "magnetic_order": "none"}, "run_times": {"this_property": ["Our DFT code, r²SCAN single point with Bader charges (10 atoms, 432 k-points): 41 s on 4 vCPUs (AMD EPYC)."]}}